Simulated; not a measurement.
{"formula": "Cu2GeSe3", "space_group": "Cc", "property": "relaxed structure and formation energy", "method": {"name": "r²SCAN", "program": "dft", "known_error": "On compounds other than oxides and halides in our tests, it missed measured formation enthalpies by 0.06 eV per atom and volumes by 1.6% on average. Its competing phases and elements may have used one too. Put on one zero, their energies agreed within 0.13 meV per atom in nine of ten, but about one magnetic run in fifty ended in another state."}, "notes": ["A learned potential took the relaxation's first steps, and DFT finished it. No distortion of lower symmetry was looked for, except any that an order of spins or orbitals brings, so the crystal may be unstable against one.", "The hull is built from a list of measured and predicted phases of these elements, in the same method. Most of those were relaxed by a learned potential and then loosely by DFT, which in a few left the potential's cell as it was.", "In our tests the cohesive energies of 22 transition metals missed by 0.4 eV per atom on average, and a compound carries its elements' errors in proportion.", "A label such as Cu1 counts that element's sites, in the structure's order.", "The formation energy is relative to fcc Cu, diamond Ge and trigonal Se.", "r²SCAN puts Cu's and Ag's filled d levels too high, so such a compound's gap is typically 0.6 to 1.1 eV too narrow, and can close."], "caution": "Some of these results are doubtful; see the notes after them.", "structure": {"cell": {"a": 6.784, "b": 11.822, "c": 6.826, "beta": 109.16}, "sites": [["Cu", "4a", 0, 0.0842, 0], ["Cu", "4a", 0.0117, 0.2521, 0.5025], ["Ge", "4a", 0.0228, 0.4129, 0.0196], ["Se", "4a", 0.3798, 0.0847, 0.1314], ["Se", "4a", 0.3851, 0.2498, 0.6321], ["Se", "4a", 0.3931, 0.4151, 0.1281]], "relaxed_in": "r²SCAN", "before_relaxation": {"source": "a measured one from the Crystallography Open Database", "space_group": "Cc", "cell": {"a": 6.77, "b": 11.862, "c": 6.77, "beta": 108.51}, "sites": [["Cu", "4a", 0, 0.0866, 0], ["Cu", "4a", 0.015, 0.2532, 0.5047], ["Ge", "4a", 0.0283, 0.4141, 0.0231], ["Se", "4a", 0.3866, 0.0811, 0.1401], ["Se", "4a", 0.3889, 0.2456, 0.6318], ["Se", "4a", 0.3922, 0.4157, 0.1247]]}}, "values": {"formation_energy_eV_per_atom": -0.294, "energy_above_hull_meV_per_atom": 12, "cohesive_energy_eV_per_atom": 3.5, "band_gap_eV": 0.07, "gap_is_direct": false, "least_direct_gap_eV": 0.12, "density_g_per_cm3": 5.61, "volume_Å3_per_atom": 21.55, "magnetic_order": "none", "dimensions_of_bonding": 3, "is_polar": true, "nearest_neighbours_Å": {"Ge–Se": 2.37, "Cu–Se": 2.39}, "neighbours": {"Cu1": "4 Se (2 at 2.39, 1 at 2.40 and 1 at 2.43 Å) [CuSe₄ tetrahedron]", "Cu2": "4 Se (2 at 2.39, 1 at 2.40 and 1 at 2.41 Å) [CuSe₄ tetrahedron]", "Ge": "4 Se (2 at 2.37, 1 at 2.48 and 1 at 2.51 Å) [GeSe₄ tetrahedron, angles 105 to 113°]", "Se1": "2 Cu at 2.41 and 2.43 Å and 2 Ge at 2.48 and 2.51 Å", "Se2": "1 Ge at 2.37 Å and 3 Cu at 2.39 Å", "Se3": "1 Ge at 2.37 Å and 3 Cu (1 at 2.39 and 2 at 2.40 Å)"}, "shortest_distances_of_other_pairs_Å": {"Cu–Ge": 3.78, "Cu–Cu": 3.84, "Ge–Ge": 3.99}, "lowest_mixture_of_other_formulas": [{"formula": "Cu5Ge2Se7", "space_group": "C2", "share_of_atoms": 0.933, "formation_energy_eV_per_atom": -0.311, "structure_is_by_analogy": true}, {"formula": "GeSe2", "space_group": "P2_1/c", "share_of_atoms": 0.05, "formation_energy_eV_per_atom": -0.317, "structure_is_from": "the Materials Project"}, {"formula": "Ge", "share_of_atoms": 0.017}], "energy_above_that_mixture_meV_per_atom": 12}, "measured": ["Measured at 293 K: a = 6.770 Å, b = 11.862 Å, c = 6.770 Å and β = 108.51° (Dugarte-Dugarte et al., Acta Crystallographica B, 2021; COD 2108771). The relaxed volume is 0.3% larger. In the measured cell, the relaxed fractional coordinates put every atom within 0.07 Å of its measured place.", "The measured enthalpy of formation is −0.3 eV per atom, at 298 K, by electromotive force measurements, taken here to be of the form with space group Cc (Yusibov et al., Azerbaijan Chemical Journal, 2023).", "A measured enthalpy of formation is usually for about 298 K, and from the elements in their standard states. It includes zero-point motion and the heat that the compound and its elements take up from 0 K, which a calculated formation energy leaves out.", "Measured: band gap 0.81 eV (300 K, optical absorption edge).", "Measured on Cu2GeSe3 (diamond type): density 5.65 g/cm³ (calculated from lattice constant).", "Measured on Cu2GeSe3 (tetragonal): density 5.63 g/cm³ (300 K).", "Measured on Cu2GeSe3 (monoclinic): density 5.622 g/cm³ (calculated from X-ray cell).", "Measured: formation enthalpy -173.9 kJ/mol (powder, 298 K, EMF with a solid Cu+ electrolyte).", "Measured: volume 21.48 Å³/atom (293 K, diffraction)."], "notes_on_the_results": {"notes": ["With a gap as narrow as this crystal's, r²SCAN can put the wrong valley lowest, as it does in Ge.", "Through its 4 Se, each Cu shares corners with 7 Cu (Cu–Se–Cu 107 to 112°) and 5 Ge. Through its 4 Se, Ge shares corners with 10 Cu and 2 Ge (Ge–Se–Ge 106°).", "Another structure of this formula, one from the Materials Project in space group Imm2, is level with the crystal, and has nearly the same volume.", "The relaxed crystal is itself among the listed phases, one from the Materials Project, and the Materials Project or the COD lists a sample in its space group.", "No moments survive from a start with parallel spins.", "The band gap is indirect, from a point near k = (0.08, 0.06, −0.01) to Γ. At their nearest, the two edges' k-points lie 0.08 Å⁻¹ apart. The least direct gap lies at a point near k = (0.04, 0.02, 0). Here k is in the reciprocal axes of the conventional cell."]}, "run_times": {"relaxation_and_ground_state": ["r²SCAN single point, 4 runs (12 atoms): from 16 s (60 k-points, spin-polarised, light settings) to 58 s (180 k-points) on 4 vCPUs (AMD EPYC), summing to 2.3 min.", "r²SCAN single point, 2 runs (12 atoms): 22 s (192 k-points) and 29 s (360 k-points) on 16 vCPUs (AMD EPYC).", "r²SCAN relaxation (12 atoms, 80 k-points, 5 steps): 19 s on 16 vCPUs (AMD EPYC).", "r²SCAN single point with band energies, 4 runs (12 atoms, 192 k-points): from 17 s (bands at 11 k-points) to 40 s (bands at 270 k-points) on 16 vCPUs (AMD EPYC), summing to 94 s.", "Together these used 53 vCPU-minutes."]}}